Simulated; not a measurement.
{"formula": "Ba2YbTaO6", "space_group": "Fm-3m", "property": "relaxed structure and ground state", "method": {"name": "PBE0", "program": "dft", "in_general": "The crystal is relaxed with density functional theory in a plane-wave PAW code, using PBE0, a hybrid functional with a quarter of exact exchange, with spin. DFT starts from a learned potential's guess (PET-MAD or PET-OMat) where that lies near the starting structure, and from the starting structure too where the guess goes far. A few collinear magnetic orders are tried wherever a moment survives, and the relaxation keeps the starting symmetry unless such an order lowers it. All this is at 0 K, for perfectly ordered crystals, without zero-point energy, spin–orbit coupling, a Hubbard U or long-range dispersion forces. Here r²SCAN relaxes each crystal first and searches its magnetic orders. PBE0 then relaxes it again on a coarser k-mesh, and its energy is corrected to the usual mesh by the change that r²SCAN shows between the two. In HSE06, where we tested it, that leaves an error of about 2 meV per atom in an insulator, and up to 20 in a metal. Where both functionals give a crystal no moments and a gap of over 0.15 eV, and r²SCAN shows that the coarser mesh displaces its structure, that is corrected in the same way."}, "notes": ["Yb's 4f electrons are in the valence. Functionals often place such levels poorly, and we haven't tested PBE0 on them."], "structure": {"cell": {"a": 8.396}, "sites": [["Ba", "8c", 0.25, 0.25, 0.25], ["Yb", "4a", 0, 0, 0], ["Ta", "4b", 0.5, 0.5, 0.5], ["O", "24e", 0.263, 0, 0]], "relaxed_in": "PBE0", "starting_structure": "a measured one from the Crystallography Open Database", "before_relaxation": {"space_group": "Fm-3m", "cell": {"a": 8.39}, "sites": [["Ba", "8c", 0.25, 0.25, 0.25], ["Yb", "4a", 0, 0, 0], ["Ta", "4b", 0.5, 0.5, 0.5], ["O", "24e", 0.263, 0, 0]]}}, "values": {"volume_Å3_per_atom": 14.79, "density_g_per_cm3": 8.13, "formation_energy_eV_per_atom": -3.245, "band_gap_eV": 5.71, "least_direct_gap_eV": 5.8, "magnetic_order": "ferromagnetic", "net_spin_moment_μB_per_formula_unit": 1.0, "largest_atomic_spin_moment_μB": 0.98}, "measured": ["Measured at an unlisted temperature: a = 8.390 Å (Taira and Hinatsu, Journal of Solid State Chemistry 150, 31, 2000; COD 1522005). The relaxed volume is 0.2% larger. In the measured cell, the relaxed fractional coordinates put every atom within 0.01 Å of its measured place."], "notes_on_the_results": {"notes": ["Relaxed Ba₂YbTaO₆: space group Fm-3m, 10 atoms in the primitive cell, 14.79 Å³ per atom, 8.13 g/cm³", "Neighbours: Ba has 12 O at 2.97 Å [BaO₁₂ cuboctahedron]. Yb has 6 O at 2.21 Å [YbO₆ octahedron]. Ta has 6 O at 1.99 Å [TaO₆ octahedron]. O has 1 Ta at 1.99 Å, 1 Yb at 2.21 Å and 4 Ba at 2.97 Å. The shortest Ba–Yb distance is 3.64 Å and Ba–Ta 3.64 Å.", "Formation energy: −3.245 eV per atom, from bcc Ba (space group Im-3m), fcc Yb (space group Fm-3m), bcc Ta (space group Im-3m) and O₂ molecules.", "Magnetism: undecided, since PBE0 can't rank its best parallel and opposed orders. The results here are for the one that is ferromagnetic, with a net moment of 1.00 μB per formula unit (μ₀M = 0.079 T). The moments within atomic spheres, whose radii are about 0.4 of each atom's shortest bond and so grow with it, are Yb 0.98 μB. r²SCAN searched the magnetic orders from 11 collinear starts, and its best with opposed spins was then relaxed in PBE0 too. In PBE0 that lies within 0.1 meV per Yb of parallel spins, which is too little to rank them. In r²SCAN itself, the best order with opposed spins lies 1.1 meV per Yb above parallel spins.", "r²SCAN had relaxed the crystal to 14.81 Å³ per atom.", "Band gap (PBE0): 5.71 eV, indirect, from Γ to L. Both edges belong to the minority spin. The least direct gap within one spin is 5.80 eV, at Γ. On this structure r²SCAN's gap is 0.88 eV, and its least direct gap within one spin is 1.05 eV."]}, "run_times": {"this_calculation": ["r²SCAN single point, 17 runs: from 4 s (10 atoms, 5×5×5 k-mesh, light settings) to 1.8 min (20 atoms, 32 k-points, spin-polarised) on 4 vCPUs (Intel Xeon), summing to 11 min.", "r²SCAN single point, 5 runs (20 atoms, spin-polarised): from 16 s (64 k-points, light settings) to 1.8 min (147 k-points) on 16 vCPUs, summing to 4.8 min.", "r²SCAN relaxation, 3 runs (spin-polarised): from 27 s (10 atoms, 7×7×7 k-mesh, 6 steps) to 83 s (20 atoms, 150 k-points, 6 steps) on 16 vCPUs, summing to 2.5 min.", "PBE0 single point, 6 runs (spin-polarised): from 75 s (10 atoms, 4×4×4 k-mesh) to 23 min (20 atoms, 32 k-points) on 16 vCPUs, summing to 49 min.", "PBEsol+U single point, 4 runs (spin-polarised): from 7 s (10 atoms, 16 k-points) to 5.7 min (20 atoms, 15 k-points) on 4 vCPUs (Intel Xeon), summing to 6.6 min.", "PBE0 single point, with its SCF unconverged (20 atoms, 32 k-points, spin-polarised): 1.8 min on 16 vCPUs (Intel Xeon).", "PBE0 relaxation, 2 runs (spin-polarised, 6 steps): 4.5 min (10 atoms, 4×4×4 k-mesh) and 29 min (20 atoms, 32 k-points) on 16 vCPUs (AMD EPYC).", "r²SCAN single point with band energies, 2 runs (10 atoms, 7×7×7 k-mesh, spin-polarised): 14 s (bands at 35 k-points) and 17 s (bands at 102 k-points) on 16 vCPUs (AMD EPYC).", "PBE0 single point with band energies, stopped by an error (10 atoms, 4×4×4 k-mesh, bands at 2 k-points, spin-polarised): 3.6 min on 16 vCPUs (Intel Xeon).", "PBE0 single point with band energies, with its SCF unconverged (10 atoms, 4×4×4 k-mesh, bands at 2 k-points, spin-polarised): 46 s on 16 vCPUs (Intel Xeon).", "PBE0 single point with band energies (10 atoms, 4×4×4 k-mesh, bands at 2 k-points, spin-polarised): 1.8 min on 16 vCPUs (Intel Xeon).", "Together these used 27 vCPU-hours."]}}